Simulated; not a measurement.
{"material": "BeO with Zn on 8.33% of the cation sites, stress-free", "wanted": "its permittivity, stiffness and piezoelectric constants", "series": ["BeO with n Zn on cation sites, in a cell of 48 formula units, stress-free: the number n changes"], "method": "Plane-wave PAW DFT in our DFT code, at 0 K, in a neutral periodic cell of 48 formula units, Be44Zn4O48, with a smooth cutoff centred at 570 eV (510 in HSE06). Structures were searched with the learned potential PET-MAD, and relaxed on the forces of r²SCAN+rVV10. The cations are in one fixed quasi-random arrangement. The cell's a and c are relaxed, and it keeps its hexagonal shape. Values in r²SCAN, PBEsol, LDA and HSE06 are each relaxed again in that functional, on its own lattice. Gaps are between the last filled and the first empty level on four k-points that include Γ, after a search for lower electronic states. Optical permittivities and Born charges are by perturbation theory, on k-points that our DFT code refines. The ions' harmonic response, the stiffness and the Berry phases are by finite differences on the k-point (¼, ¼, ¼), and in HSE06 on those four points.", "definitions": "Permittivities are relative and at fixed strain, stiffnesses are at fixed field, and piezoelectric constants are the proper ones. All are those of one domain, with no part from moving walls, hopping defects or a change of phase. Axis 3 is c, from a cation to the anion that it bonds along c, and the tensors are averaged about it. d33f = e33/C33 and e31f = e31 − e33·C13/C33 are a clamped film's, kt² = e33²/(e33² + ε₀·ε33·C33), and the sound speed is the longitudinal one at open circuit. The effective polar frequency is that at which one vibration with all the Born charges' strength would give the ions' part of the permittivity. The shifts are means along axis 3, for a field or a strain along it, and linearity is tested only there. Coordinations are Hoppe's effective ones.", "known_errors": ["Mean errors of r²SCAN+rVV10 against measurements at room temperature, with marks that were set beforehand: undoped wurtzites' stiffness, 5% on 15 values (mark 10%); undoped wurtzites' piezoelectric constants, 17% on 6 values (mark 20%); undoped wurtzites' static permittivity, 8% on 5 values (mark 15%); d33 in wurtzite alloys other than AlScN, 57% on 4 values (mark 30%), which misses; their gain in d33, 37% on 6 changes with doping (mark 50%); wurtzites' optical permittivity, 12% on 11 values (mark 10%) and 37% on 5 changes with doping (mark 50%), which misses.", "Most alloys' measured values are films' or resonators', and laboratories differ by up to about half, so that error may not all be the method's. Strained films, GaN's piezoelectric constants and hosts other than AlN, GaN and ZnO weren't checked against measurements.", "Against denser k-meshes, in three alloys, the semilocal permittivities, stiffnesses and e33 moved by 0.2% at most, and the shears' e by under 2%.", "In 8 polar cells VASP, along our DFT code's patterns of shifts, differed on average by 12.6% in the ions' part of ε33, 1.2% in e33 and 0.3% in C33.", "In 12 nitride alloys, the standard deviation between two or three quasi-random arrangements was 0 to 8% in e33, 1 to 12% in d33f and 0 to 5% in ε33."], "phases": {"wurtzite": {"static_permittivity_33": {"r²SCAN+rVV10": 7.86, "r²SCAN": 7.95, "PBEsol": 8.11, "LDA": 7.72, "HSE06": 7.91}, "static_permittivity_11": {"r²SCAN+rVV10": 7.05, "r²SCAN": 7.12, "PBEsol": 7.26, "LDA": 6.95, "HSE06": 7.07}, "optical_permittivity_33": {"r²SCAN+rVV10": 3.1, "r²SCAN": 3.09, "PBEsol": 3.3, "LDA": 3.27, "HSE06": 3.06}, "optical_permittivity_11": {"r²SCAN+rVV10": 3.05, "r²SCAN": 3.04, "PBEsol": 3.24, "LDA": 3.2, "HSE06": 3.01}, "e33_C_per_m2": {"r²SCAN+rVV10": 0.41, "r²SCAN": 0.36, "PBEsol": 0.47, "LDA": 0.55, "HSE06": 0.36}, "e31_C_per_m2": {"r²SCAN+rVV10": -0.24, "r²SCAN": -0.21, "PBEsol": -0.27, "LDA": -0.31, "HSE06": -0.21}, "e15_C_per_m2": {"r²SCAN+rVV10": -0.09, "r²SCAN": -0.07, "PBEsol": -0.11, "LDA": -0.15, "HSE06": -0.07}, "d33_pm_per_V": {"r²SCAN+rVV10": 1.2, "r²SCAN": 1.0, "PBEsol": 1.4, "LDA": 1.6, "HSE06": 1.1}, "d31_pm_per_V": {"r²SCAN+rVV10": -0.6, "r²SCAN": -0.6, "PBEsol": -0.8, "LDA": -0.8, "HSE06": -0.6}, "d15_pm_per_V": {"r²SCAN+rVV10": -0.7, "r²SCAN": -0.5, "PBEsol": -1.0, "LDA": -1.2, "HSE06": -0.5}, "d33f_pm_per_V": {"r²SCAN+rVV10": 0.91, "r²SCAN": 0.79, "PBEsol": 1.09, "LDA": 1.19, "HSE06": 0.81}, "e31f_C_per_m2": {"r²SCAN+rVV10": -0.33, "r²SCAN": -0.29, "PBEsol": -0.37, "LDA": -0.43, "HSE06": -0.29}, "thickness_coupling_kt2_percent": {"r²SCAN+rVV10": 0.5, "r²SCAN": 0.4, "PBEsol": 0.7, "LDA": 0.9, "HSE06": 0.4}, "C33_GPa": {"r²SCAN+rVV10": 453, "r²SCAN": 448, "PBEsol": 429, "LDA": 459, "HSE06": 449}, "C11_GPa": {"r²SCAN+rVV10": 421, "r²SCAN": 418, "PBEsol": 397, "LDA": 423, "HSE06": 420}, "C12_GPa": {"r²SCAN+rVV10": 133, "r²SCAN": 129, "PBEsol": 128, "LDA": 139, "HSE06": 131}, "C13_GPa": {"r²SCAN+rVV10": 100, "r²SCAN": 99, "PBEsol": 99, "LDA": 106, "HSE06": 101}, "C44_GPa": {"r²SCAN+rVV10": 130, "r²SCAN": 130, "PBEsol": 121, "LDA": 127, "HSE06": 131}, "sound_speed_along_c_km_per_s": {"r²SCAN+rVV10": 11.52, "r²SCAN": 11.48, "PBEsol": 11.25, "LDA": 11.47, "HSE06": 11.45}, "gap_eV": {"r²SCAN+rVV10": 6.49, "r²SCAN": 6.51, "PBEsol": 5.67, "LDA": 5.95, "HSE06": 7.81}, "lattice_constants_A": {"r²SCAN+rVV10": [2.735, 4.435], "r²SCAN": [2.74, 4.442], "PBEsol": [2.74, 4.443], "LDA": [2.712, 4.4], "HSE06": [2.735, 4.43]}, "what_explains_them_in_r²SCAN+rVV10": {"c_over_a": 1.621, "mean_u": 0.3781, "least_and_most_buckling_of_a_column_A": [0.42, 0.6], "volume_per_cation_site_A3": 14.37, "density_g_per_cm3": 3.433, "by_element": {"Be": {"coordination": 4.0, "bond_A": 1.653, "bader_charge_e": 1.76, "born_charge_11_33_e": [1.83, 1.88], "shift_against_O_pm_per_MV_per_cm": 0.19, "shift_against_O_pm_per_percent_of_strain": 0.33}, "Zn": {"coordination": 4.0, "bond_A": 1.893, "bader_charge_e": 1.29, "born_charge_11_33_e": [1.87, 1.98], "shift_against_O_pm_per_MV_per_cm": 0.25, "shift_against_O_pm_per_percent_of_strain": 1.95}, "O": {"coordination": 3.8, "bond_A": 1.659, "bader_charge_e": -1.72, "born_charge_11_33_e": [-1.83, -1.89]}}, "largest_shear_stress_that_the_held_shape_leaves_GPa": 0.5, "effective_polar_frequency_11_33_per_cm": [689, 651], "ions'_part_of_the_permittivity_33": {"linear": 4.76, "between fields of ±1 MV/cm": 4.76}, "with_the_ions_clamped": {"e33_C_per_m2": -0.59, "C33_GPa": 500}, "ions'_part_of_e33_C_per_m2": {"linear": 1.0, "between strains of ±0.5%": 1.0}}}}, "changes": {"from": "BeO, stress-free", "the wurtzite phase's static permittivity along c": {"r²SCAN+rVV10": 0.43, "r²SCAN": 0.45, "PBEsol": 0.45, "LDA": 0.41, "HSE06": 0.46, "methods_agree_on_the_sign": "yes"}, "the wurtzite phase's e33, in C/m²": {"r²SCAN+rVV10": 0.13, "r²SCAN": 0.13, "PBEsol": 0.1, "LDA": 0.1, "HSE06": 0.11, "methods_agree_on_the_sign": "yes"}, "the wurtzite phase's d33 with its plane clamped, in pm/V": {"r²SCAN+rVV10": 0.35, "r²SCAN": 0.32, "PBEsol": 0.31, "LDA": 0.3, "HSE06": 0.3, "methods_agree_on_the_sign": "yes"}, "the wurtzite phase's thickness coupling kt², in %": {"r²SCAN+rVV10": 0.3, "r²SCAN": 0.2, "PBEsol": 0.3, "LDA": 0.3, "HSE06": 0.2, "methods_agree_on_the_sign": "yes"}, "the wurtzite phase's C33, in GPa": {"r²SCAN+rVV10": -53, "r²SCAN": -53, "PBEsol": -46, "LDA": -47, "HSE06": -53, "methods_agree_on_the_sign": "yes"}}, "r²SCAN+rVV10_structure_of_the_wurtzite_phase": {"cell_A": [[8.206, 0.0, 0.0], [0.0, 9.476, 0.0], [0.0, 0.0, 8.871]], "fractional_positions": {"Be": "0.9990 0.0021 0.9994; 0.1650 0.2508 0.9997; 0.0010 0.1664 0.2485; 0.1594 0.4156 0.2466; 0.9940 0.9990 0.4989; 0.1602 0.2520 0.4981; 0.0000 0.1669 0.7486; 0.1593 0.4184 0.7557; 0.9981 0.5005 0.9997; 0.1644 0.7501 0.0010; 0.0031 0.6678 0.2485; 0.1603 0.9166 0.2453; 0.9937 0.4981 0.4993; 0.1595 0.7536 0.4987; 0.0009 0.6666 0.7496; 0.1620 0.9164 0.7567; 0.3321 0.0010 0.0015; 0.5002 0.2473 0.0062; 0.3304 0.1715 0.2462; 0.5064 0.4083 0.2479; 0.5069 0.2449 0.4938; 0.3310 0.1623 0.7548; 0.3305 0.5017 0.0084; 0.4960 0.7527 0.9967; 0.3283 0.6764 0.2474; 0.5010 0.9200 0.2450; 0.5047 0.7539 0.5059; 0.3265 0.6734 0.7559; 0.5013 0.9160 0.7567; 0.6684 0.0005 0.9988; 0.8339 0.2490 0.9983; 0.6700 0.1630 0.2485; 0.8367 0.4101 0.2494; 0.6745 0.9965 0.4982; 0.8340 0.2477 0.4984; 0.6684 0.1593 0.7478; 0.8387 0.4161 0.7504; 0.6691 0.4957 0.0028; 0.8386 0.7531 0.9960; 0.8387 0.9204 0.2477; 0.6789 0.4981 0.5036; 0.8359 0.7504 0.5060; 0.6717 0.6696 0.7517; 0.8356 0.9175 0.7503", "Zn": "0.3329 0.0007 0.4987; 0.4999 0.4117 0.7516; 0.3325 0.5022 0.4911; 0.6666 0.6683 0.2497", "O": "0.0003 0.0047 0.1854; 0.1644 0.2513 0.1848; 0.9988 0.1633 0.4381; 0.1409 0.4083 0.4294; 0.0003 0.0015 0.6885; 0.1674 0.2509 0.6889; 0.0000 0.1672 0.9362; 0.1644 0.4169 0.9435; 0.9969 0.5016 0.1859; 0.1640 0.7503 0.1861; 0.9978 0.6635 0.4389; 0.1418 0.9099 0.4291; 0.9993 0.4994 0.6887; 0.1631 0.7548 0.6886; 0.0008 0.6658 0.9360; 0.1638 0.9166 0.9435; 0.3303 0.0034 0.1924; 0.5014 0.2435 0.1900; 0.3312 0.1906 0.4289; 0.5267 0.4074 0.4357; 0.3301 0.9960 0.7128; 0.4993 0.2241 0.6786; 0.3330 0.1686 0.9418; 0.4972 0.4158 0.9646; 0.3327 0.5018 0.1988; 0.4798 0.7623 0.1775; 0.3338 0.6947 0.4319; 0.5243 0.9090 0.4298; 0.3093 0.5131 0.7044; 0.4984 0.7507 0.6943; 0.3306 0.6683 0.9418; 0.5015 0.9188 0.9411; 0.6697 0.9992 0.1850; 0.8361 0.2461 0.1872; 0.6713 0.1608 0.4357; 0.8348 0.4135 0.4373; 0.6689 0.9950 0.6883; 0.8324 0.2487 0.6872; 0.6663 0.1670 0.9370; 0.8340 0.4148 0.9371; 0.6719 0.4787 0.1840; 0.8553 0.7621 0.1797; 0.6687 0.6650 0.4627; 0.8345 0.9141 0.4377; 0.6884 0.5081 0.6873; 0.8375 0.7532 0.6927; 0.6673 0.6663 0.9428; 0.8342 0.9189 0.9363"}}, "run_times": ["one phase's search with PET-MAD, and its r²SCAN+rVV10 relaxations in our DFT code, 2 runs (96 atoms): 116 to 148 s each on 8 vCPUs (Intel Xeon).", "r²SCAN+rVV10 relaxations and responses to fields and strains, for 1 phase, in our DFT code (96 atoms): 1,185 s on 16 vCPUs (Intel Xeon).", "the phases relaxed again in r²SCAN, in our DFT code, with steps from PET-MAD (96 atoms): 64 s on 8 vCPUs (Intel Xeon).", "r²SCAN relaxations and responses to fields and strains, for 1 phase, in our DFT code (96 atoms): 294 s on 16 vCPUs (AMD EPYC).", "the phases relaxed again in PBEsol, in our DFT code, with steps from PET-MAD (96 atoms): 52 s on 8 vCPUs (Intel Xeon).", "PBEsol relaxations and responses to fields and strains, for 1 phase, in our DFT code (96 atoms): 181 s on 16 vCPUs (Intel Xeon).", "the phases relaxed again in LDA, in our DFT code, with steps from PET-MAD (96 atoms): 38 s on 8 vCPUs (AMD EPYC).", "LDA relaxations and responses to fields and strains, for 1 phase, in our DFT code (96 atoms): 174 s on 16 vCPUs (AMD EPYC).", "HSE06 relaxations and responses to fields and strains, for 1 phase, in our DFT code (96 atoms): 76 s on one H100."]}